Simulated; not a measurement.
{"formula": "K2Pu2VS6", "space_group": "C2/m", "property": "magnetic ground state among collinear orders", "method": {"name": "r²SCAN+rVV10", "program": "dft", "known_error": "On compounds of Ce, Yb and the actinides in our tests, it told rightly whether a magnet has a net moment or is an antiferromagnet in 29 of 41, and gave moments to 30 of 43 that have no magnetic order."}, "notes": ["The moments are spins alone, and a site's is that within a sphere whose radius is about 0.4 of its atom's shortest bond.", "A label such as S1 counts that element's sites, in the structure's order.", "The values with spin–orbit coupling rest on a further run, with no atom moved and the spins started along c. All the others leave it out. A small change in an actinide's spin doesn't show that the coupling matters little.", "The polarisation is averaged over about 0.1 eV.", "A partly filled 5f shell has several states in r²SCAN, and a calculation can end in one that is up to 0.1 eV per atom above the lowest, with another gap and another ranking of the magnetic orders.", "The moments on plutonium are the spins alone, without the orbital moment, which opposes the spin and is usually as large or larger. The real moments on plutonium, and their order, may be quite different, or they may vanish. With five 5f electrons plutonium's real moment is about 1 μB at most, and with six it is zero, so a larger spin here doesn't mean a larger real moment.", "The ground state's two gaps alone don't show whether spin–orbit coupling has inverted the bands.", "Without a U, r²SCAN+rVV10 can turn an insulating sulfide or selenide with moments into a metal, as r²SCAN did GaV₄S₈ in our tests, though most such metals had no gap in HSE06 either.", "r²SCAN+rVV10 can give a metal moments that are too large, or that the real one lacks, and can choose the wrong order."], "caution": "Some of these results are doubtful; see the notes after them.", "values": {"magnetic_order": "ferromagnetic", "kind_of_order_is_decided_in_this_method": false, "net_moment_μB_per_formula_unit": 11.0, "magnetisation_T": 0.45, "site_moments_μB": {"Pu": 4.3, "V": 1.99, "S1": -0.09, "S2": -0.1}, "spin_polarisation_at_fermi_level_percent": 100, "whole_band_gap_of_the_insulating_spin_eV": 3.04, "with_spin_orbit": {"sizes_of_spin_moments_μB": {"Pu": 4.09, "V": 2.03}, "net_spin_moment_μB_per_formula_unit": 10.72}, "without_it_on_the_same_k_points": {"sizes_of_spin_moments_μB": {"Pu": 4.3, "V": 1.99}, "net_spin_moment_μB_per_formula_unit": 11.0}, "list_of_orders": [{"order": "parallel spins", "energy_meV_per_magnetic_atom": 0}, {"order": "spins opposed in none of the Pu–Pu pairs at 3.78 Å, none of the Pu–V pairs at 3.79 Å, none at 3.89 Å and all of the Pu–Pu pairs at 7.71 Å", "energy_meV_per_magnetic_atom": 0.2}, {"order": "spins opposed in none of the Pu–Pu pairs at 3.78 Å, none of the Pu–V pairs at 3.79 Å, half at 3.89 Å and none of the Pu–Pu pairs at 7.71 Å", "energy_meV_per_magnetic_atom": 28}, {"order": "spins opposed in all of the Pu–Pu pairs at 3.78 Å, none of the Pu–V pairs at 3.79 Å, half at 3.89 Å and none of the Pu–Pu pairs at 7.71 Å", "energy_meV_per_magnetic_atom": 35}, {"order": "Pu opposed to V (spins opposed in none of the Pu–Pu pairs at 3.78 Å, all of the Pu–V pairs at 3.79 Å, all at 3.89 Å and none of the Pu–Pu pairs at 7.71 Å)", "energy_meV_per_magnetic_atom": 71}]}, "structure": {"cell": {"a": 6.81, "b": 11.36, "c": 7.713, "beta": 106.54}, "sites": [["K", "4g", 0, 0.1716, 0], ["Pu", "4h", 0, 0.3336, 0.5], ["V", "2c", 0, 0, 0.5], ["S", "4i", 0.2395, 0, 0.306], ["S", "8j", 0.2232, 0.1569, 0.693]], "relaxed_in": "r²SCAN+rVV10", "starting_structure": "a calculated one from the Alexandria database"}, "ground_state": {"method": "r²SCAN+rVV10", "program": "dft", "energy_above_hull_meV_per_atom": 58}, "notes_on_the_results": {"notes": ["By their coarse meshes of k-points, the list's energies can be several meV off.", "The magnetic order is undecided, since the lowest states are too close to rank with confidence. One of them has opposed spins and no net moment, and the values are for another.", "This is the lowest state found from 14 collinear starts. The list's distances and energies, per Pu or V atom, are from rougher runs with fewer k-points, on the structure relaxed from parallel spins. With the full k-points, and relaxed only where that promised a gain, the best other state lies 0.3 meV per Pu or V atom higher. The list leaves out further states, from +35 up.", "It is a half-metal, with its gap in the minority spin. r²SCAN puts the filled 5f levels of plutonium too high and the empty ones too low, which can close a gap, and then makes its magnetic order and spin polarisation unreliable."]}}